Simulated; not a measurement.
{"formula": "Y2NiGeO6", "space_group": "P2_1/c", "property": "effective masses", "method": {"name": "r²SCAN+U without spin–orbit coupling or phonons, as the bare bands' conductivity masses, averaged over each edge's carriers at 300 K", "program": "The DFT code and BoltzTraP2 26.3.1"}, "notes": ["A carrier's mass is the harmonic mean over directions.", "The distance to the next band is the least at one k-point, among the states within 0.1 eV of the edge.", "The masses are averaged over magnetic domains.", "The moments are held in their order, which a real crystal may have lost at 300 K. Another order, even of nearly the same energy, can halve or double a heavy mass.", "These masses can depend strongly on the U, and with the same U two codes differed by a quarter in one of our tests. Real carriers in such a crystal may hop as small polarons, which are left out.", "The remaining notes are on the crystal's structure and ground state.", "In our tests on oxides of divalent Mn or Ni, the gap in r²SCAN with a U was mostly too narrow, by up to 1.8 eV.", "r²SCAN+U can choose the wrong magnetic order, or give one to a crystal that really has none."], "caution": "Some of these results are doubtful; see the notes after them.", "structure": {"cell": {"a": 5.244, "b": 5.552, "c": 9.119, "beta": 124.53}, "sites": [["Y", "4e", 0.2302, 0.0696, 0.7492], ["Ni", "2a", 0, 0, 0], ["Ge", "2d", 0.5, 0, 0.5], ["O", "4e", 0.1539, 0.1842, 0.4486], ["O", "4e", 0.262, 0.7097, 0.4423], ["O", "4e", 0.3683, 0.0366, 0.2607]], "relaxed_in": "r²SCAN+U (U = 2.4 eV on Ni)", "starting_structure": "a calculated one from the Open Quantum Materials Database"}, "values": {"electron_mass_mₑ": 2.7, "electron_masses_by_direction_mₑ": {"at 11° from the normal to the ab plane": 2.0, "along b": 3.0, "at 11° from a": 3.4}, "electron_density_of_states_mass_mₑ": 3.1, "effective_density_of_conduction_states_at_300_K_per_cm3": 1.4e+20, "distance_to_the_next_conduction_band_of_its_spin_eV": 0.12, "hole_mass_mₑ": 3.0, "hole_masses_by_direction_mₑ": {"at 4° from the normal to the ab plane": 1.7, "along b": 4.7, "at 4° from a": 5.5}, "hole_density_of_states_mass_mₑ": 4.3, "effective_density_of_valence_states_at_300_K_per_cm3": 2.2e+20, "distance_to_the_next_valence_band_of_its_spin_eV": 0.01}, "ground_state": {"method": "r²SCAN+U", "program": "dft", "energy_above_hull_meV_per_atom": 0, "magnetic_order": "antiferromagnetic"}, "notes_on_the_results": {"notes": ["The magnetic cell is twice as large as the crystal's primitive cell. That folds the bands, so the next band can be the same one, brought from another wavevector."], "on_the_method": {"known_error": "We have no test on magnets or on bands as narrow as its holes', whose masses depend strongly on the functional and the U, and whose real carriers often hop as small polarons."}}, "run_times": {"this_property": ["r²SCAN+U single point with band energies, 8 runs (40 atoms, 96 k-points, spin-polarised): from 1.9 min (bands at 68 k-points) to 3.0 min (bands at 160 k-points) on 16 vCPUs (AMD EPYC), summing to 20 min.", "BoltzTraP2, band interpolation and Boltzmann transport (40 atoms, 20 bands, 592 irreducible k-points): 7 s on 4 vCPUs (AMD EPYC).", "Together these used 5.2 vCPU-hours."]}}